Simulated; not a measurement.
{"material": "amorphous SiO₂/largely crystalline HfO₂ with an oxide layer of 50% B and 50% Ca", "family": "dipole layers between amorphous silica and largely crystalline hafnia", "design": {"dopant": "Ca", "codopant": "B", "share": 50}, "added_cations_1e14_per_cm2": {"B": 3.63, "Ca": 3.63}, "method": "Learned potentials made this structure. NEP89 quenched the two films, and PET-MAD relaxed them, and then, with every mass set to 25 u, melted the middle of the stack at 5000 K, held it at 3200 K for 4.5 ps, cooled it to 1400 K in 9 ps and then to 100 K, and relaxed it. r²SCAN at 500 eV (PAW, Γ point, dipole correction) then relaxed it for up to 12 steps, towards 0.12 eV/Å. Atoms tagged 0 stayed where the potentials put them, and those tagged 2 moved as one body. The undoped stacks' and crystalline oxides' values were calculated beforehand in the DFT code, with the same PAW files. A threshold shift is the vacuum step of a blank, which is the same stack with a layer of HfO₂, less this stack's.", "check_against_measurements": "This method missed its check: for six elements, differences between mean shifts were 0.32 V off, where 0.25 was allowed and predicting no change gives 0.44. That supports a large change's direction, and not its size. The other quantities are unchecked. No measured shift was compared for B. No measured shift was compared for Ca.", "limits": "There is no silicon channel, gate metal or fixed charge, and the layer was put at the interface by hand. The potentials have no explicit long-range electrostatics. PET-MAD's energies favour large dipoles more than r²SCAN's do, so it probably exaggerates differences between layers. The slab's free faces can set its gap. The melt's height is fixed by an assumed volume for each oxide, which the added thickness mostly repeats.", "note": "This is one small glass. Its step scatters from glass to glass by 0.6 to 1.2 V, depending on the layer, so only the mean of many is a prediction. A state's shares are as the DFT code divides it among the atoms, and another division would give other shares.", "zero_of_the_shifts": "The blank only adds HfO₂ to HfO₂, which should shift nothing, yet its vacuum step lies 0.26 ± 0.05 V from that of the stack with no layer, for an unknown cause. So the zero of these shifts is unsure by about that much, and those from the blank were mostly more negative than the measured ones.", "threshold_shift_of_all_cells_V": {"mean": -0.657, "standard_error": 0.076, "cells": 128, "mean_from_the_stack_with_no_layer": -0.392}, "r2SCAN": {"vacuum_step_hafnia_less_silica_eV": -0.88, "slab_gap_eV": 4.41, "highest_filled_state_shares": {"Si": 0.02, "O": 0.95, "Hf": 0.01, "B": 0.01, "Ca": 0.01}, "lowest_empty_state_shares": {"Si": 0.0, "O": 0.39, "Hf": 0.61, "B": 0.0, "Ca": 0.0}, "threshold_shift_V": -0.387, "largest_force_left_eV_per_angstrom": 0.083, "dopants": {"B": {"effective_coordination_number": 2.96, "oxygen_bond_angstrom": 1.375, "share_of_its_oxygens_on_Si": 0.33, "share_of_its_oxygens_on_Hf": 0.5}, "Ca": {"effective_coordination_number": 5.09, "oxygen_bond_angstrom": 2.355, "share_of_its_oxygens_on_Si": 0.32, "share_of_its_oxygens_on_Hf": 0.58}}, "Si_O_Si_bridges": 44, "oxygens_on_one_Si": 8, "O_O_bonds": 0}, "structure_from_the_learned_potentials": {"cell_angstrom": [10.5, 10.5, 29.0], "elements": "Si O Si O O O O O O Si O O Si O O O Si O O O Si O O O Si O O O O O Si O Si Si Si Si Si Si O O O O O Si Si O O O Si O O Si O Si Si O O Si O Si O O O O Si O O O O O Si O O O O Hf O O O O Hf O O Hf O Hf Hf O O O O O Hf O Hf O Hf O Hf Hf Hf O Hf O Hf O Hf O Hf O O Hf O O Hf O Hf O O O O O O Hf Hf Hf Hf O O O O Hf O O O O O O O O O Hf O O B O O O O Ca O B B Ca O O O O O Ca Ca B", "tags": "110101100111101110000000111110101111000111001001001010011001101110010001122221121222121211112112111212122211222112112211121112211222222211112212111111111111111111", "positions_angstrom": [[10.226, 4.372, 12.458], [10.259, 2.977, 13.289], [9.562, 9.841, 6.717], [0.308, 9.074, 12.306], [8.583, 8.67, 6.109], [1.165, 4.764, 11.776], [3.228, 3.08, 11.562], [3.155, 3.699, 8.272], [9.185, 4.072, 6.013], [3.698, 5.701, 14.314], [3.255, 0.898, 9.833], [2.618, 9.325, 13.281], [7.769, 7.492, 9.828], [2.905, 9.26, 8.005], [4.653, 9.161, 9.914], [6.509, 3.58, 10.427], [3.22, 9.784, 9.502], [1.441, 1.63, 7.708], [7.373, 2.01, 6.192], [2.531, 6.176, 7.722], [7.741, 3.559, 6.644], [5.068, 5.57, 8.002], [2.299, 7.861, 5.782], [6.284, 1.317, 8.464], [2.405, 1.864, 10.859], [1.318, 2.698, 9.973], [1.7, 0.872, 11.932], [7.691, 5.902, 9.856], [5.983, 0.116, 11.655], [8.574, 0.166, 7.734], [5.545, 9.107, 11.246], [7.752, 3.458, 8.299], [4.008, 8.774, 13.886], [7.08, 2.453, 9.409], [7.48, 4.783, 11.053], [7.46, 0.788, 11.851], [7.122, 0.737, 7.207], [2.515, 6.272, 6.105], [0.587, 4.054, 7.728], [4.93, 8.379, 12.563], [6.788, 5.355, 12.328], [3.297, 5.408, 10.158], [2.121, 0.061, 5.804], [1.067, 1.28, 6.139], [9.31, 8.708, 11.922], [4.037, 5.784, 5.628], [10.129, 0.573, 5.805], [2.175, 9.166, 10.578], [3.575, 5.255, 8.557], [0.416, 9.106, 7.229], [9.031, 4.288, 11.363], [7.108, 8.424, 6.808], [9.939, 5.551, 13.583], [5.492, 5.781, 6.442], [1.964, 9.177, 6.679], [6.767, 8.121, 10.943], [4.771, 9.775, 14.817], [1.657, 3.068, 8.444], [7.347, 8.009, 8.368], [2.777, 4.674, 11.536], [9.186, 8.077, 10.425], [6.373, 9.893, 6.649], [3.824, 7.308, 14.601], [3.508, 5.47, 12.727], [1.718, 9.74, 12.023], [0.985, 2.749, 5.43], [1.237, 5.369, 5.557], [7.912, 1.51, 10.469], [6.233, 7.219, 6.176], [6.572, 4.59, 6.116], [0.334, 4.105, 6.127], [8.879, 7.63, 13.085], [8.906, 3.118, 15.882], [2.32, 8.231, 21.75], [0.557, 3.298, 23.564], [4.068, 7.117, 22.036], [5.814, 5.711, 21.55], [4.05, 9.62, 19.707], [5.847, 9.331, 17.854], [7.573, 0.491, 23.501], [5.85, 0.249, 19.39], [4.064, 3.302, 23.563], [0.563, 0.488, 23.507], [4.062, 1.866, 22.038], [5.683, 1.496, 17.709], [0.568, 7.114, 22.043], [9.478, 5.699, 19.428], [7.56, 3.3, 23.56], [9.402, 1.516, 17.909], [0.755, 4.468, 19.383], [0.488, 9.697, 19.118], [0.474, 1.638, 19.953], [9.311, 4.45, 23.138], [7.691, 0.83, 16.032], [5.655, 5.576, 19.426], [2.307, 0.454, 21.553], [9.319, 0.221, 19.453], [1.071, 3.994, 16.646], [7.597, 2.66, 17.507], [2.31, 4.449, 23.138], [2.268, 0.221, 19.3], [5.812, 2.982, 21.743], [7.491, 8.07, 18.171], [4.061, 5.741, 23.504], [0.558, 1.864, 22.036], [4.075, 8.549, 23.564], [9.092, 1.858, 14.456], [0.552, 6.921, 19.952], [5.814, 4.451, 23.132], [7.568, 8.55, 23.562], [5.819, 8.234, 21.741], [4.05, 8.299, 18.18], [5.121, 5.083, 14.742], [9.312, 5.71, 21.557], [2.258, 5.856, 19.422], [8.985, 4.068, 18.31], [9.322, 9.702, 23.134], [9.322, 8.232, 21.749], [3.821, 4.503, 19.323], [2.272, 1.911, 18.146], [9.218, 6.886, 17.838], [0.573, 8.547, 23.57], [5.771, 6.855, 17.907], [4.232, 2.862, 18.222], [0.412, 2.854, 18.24], [7.564, 1.866, 22.032], [5.821, 9.699, 23.133], [7.55, 6.604, 19.832], [7.678, 9.42, 19.638], [5.816, 0.457, 21.55], [7.56, 5.743, 23.51], [7.568, 7.117, 22.037], [4.065, 0.491, 23.506], [2.31, 2.978, 21.753], [9.317, 0.457, 21.546], [2.305, 5.706, 21.554], [2.482, 6.929, 17.79], [7.291, 5.558, 15.513], [4.055, 6.97, 19.91], [10.201, 7.325, 15.105], [0.562, 5.739, 23.515], [2.32, 9.7, 23.138], [7.515, 1.548, 19.753], [9.311, 2.984, 21.744], [6.283, 4.66, 15.442], [2.396, 5.113, 15.06], [9.82, 0.181, 15.35], [3.449, 3.617, 16.549], [4.192, 1.635, 19.889], [9.522, 5.271, 16.032], [2.648, 9.608, 17.604], [9.775, 6.9, 13.933], [8.766, 10.459, 16.216], [5.635, 1.194, 15.266], [6.309, 3.375, 15.931], [8.775, 9.446, 17.152], [6.19, 3.888, 18.558], [8.491, 10.072, 12.129], [7.468, 1.644, 13.232], [0.599, 8.416, 17.068], [6.643, 6.86, 13.714], [2.314, 4.215, 16.108]]}, "structure_after_r2SCAN": {"cell_angstrom": [10.5, 10.5, 29.0], "elements": "Si O Si O O O O O O Si O O Si O O O Si O O O Si O O O Si O O O O O Si O Si Si Si Si Si Si O O O O O Si Si O O O Si O O Si O Si Si O O Si O Si O O O O Si O O O O O Si O O O O Hf O O O O Hf O O Hf O Hf Hf O O O O O Hf O Hf O Hf O Hf Hf Hf O Hf O Hf O Hf O Hf O O Hf O O Hf O Hf O O O O O O Hf Hf Hf Hf O O O O Hf O O O O O O O O O Hf O O B O O O O Ca O B B Ca O O O O O Ca Ca B", "tags": "110101100111101110000000111110101111000111001001001010011001101110010001122221121222121211112112111212122211222112112211121112211222222211112212111111111111111111", "positions_angstrom": [[10.243, 4.398, 12.386], [10.294, 3.007, 13.209], [9.562, 9.841, 6.717], [0.333, 9.085, 12.215], [8.583, 8.67, 6.109], [1.179, 4.807, 11.712], [3.234, 3.114, 11.553], [3.155, 3.699, 8.272], [9.185, 4.072, 6.013], [3.702, 5.802, 14.259], [3.269, 0.937, 9.807], [2.581, 9.42, 13.321], [7.762, 7.491, 9.823], [2.905, 9.26, 8.005], [4.734, 9.231, 9.804], [6.51, 3.558, 10.426], [3.266, 9.821, 9.478], [1.441, 1.63, 7.708], [7.373, 2.01, 6.192], [2.531, 6.176, 7.722], [7.741, 3.559, 6.644], [5.068, 5.57, 8.002], [2.299, 7.861, 5.782], [6.284, 1.317, 8.464], [2.417, 1.897, 10.841], [1.31, 2.711, 9.969], [1.705, 0.902, 11.898], [7.665, 5.905, 9.858], [6.027, 0.152, 11.577], [8.574, 0.166, 7.734], [5.562, 9.154, 11.174], [7.752, 3.458, 8.299], [4.007, 8.868, 13.824], [7.089, 2.452, 9.397], [7.482, 4.769, 11.044], [7.5, 0.825, 11.785], [7.122, 0.737, 7.207], [2.515, 6.272, 6.105], [0.587, 4.054, 7.728], [4.841, 8.461, 12.449], [6.807, 5.319, 12.334], [3.316, 5.433, 10.143], [2.121, 0.061, 5.804], [1.067, 1.28, 6.139], [9.327, 8.744, 11.853], [4.037, 5.784, 5.628], [10.129, 0.573, 5.805], [2.293, 9.183, 10.606], [3.575, 5.255, 8.557], [0.416, 9.106, 7.229], [9.047, 4.296, 11.294], [7.108, 8.424, 6.808], [9.948, 5.584, 13.495], [5.492, 5.781, 6.442], [1.964, 9.177, 6.679], [6.768, 8.119, 10.956], [4.848, 9.862, 14.691], [1.657, 3.068, 8.444], [7.347, 8.009, 8.368], [2.79, 4.713, 11.516], [9.18, 8.115, 10.358], [6.373, 9.893, 6.649], [3.81, 7.41, 14.539], [3.526, 5.541, 12.677], [1.741, 9.777, 12.007], [0.985, 2.749, 5.43], [1.237, 5.369, 5.557], [7.983, 1.515, 10.398], [6.233, 7.219, 6.176], [6.572, 4.59, 6.116], [0.334, 4.105, 6.127], [8.875, 7.648, 12.981], [8.91, 3.198, 15.772], [2.184, 8.325, 21.572], [0.421, 3.392, 23.387], [3.933, 7.211, 21.859], [5.679, 5.805, 21.373], [3.917, 9.708, 19.544], [5.719, 9.422, 17.7], [7.437, 0.585, 23.324], [5.727, 0.337, 19.218], [3.929, 3.396, 23.386], [0.428, 0.582, 23.33], [3.927, 1.96, 21.861], [5.576, 1.583, 17.533], [0.433, 7.208, 21.866], [9.35, 5.802, 19.262], [7.425, 3.394, 23.383], [9.294, 1.581, 17.752], [0.636, 4.584, 19.158], [0.37, 9.785, 18.96], [0.339, 1.734, 19.781], [9.175, 4.544, 22.96], [7.613, 0.936, 15.852], [5.512, 5.667, 19.238], [2.171, 0.548, 21.375], [9.199, 0.296, 19.294], [1.053, 3.993, 16.462], [7.509, 2.753, 17.4], [2.175, 4.543, 22.96], [2.145, 0.315, 19.138], [5.677, 3.076, 21.565], [7.359, 8.15, 18.008], [3.926, 5.835, 23.327], [0.423, 1.958, 21.858], [3.939, 8.643, 23.387], [9.077, 1.931, 14.369], [0.416, 7.022, 19.783], [5.678, 4.545, 22.954], [7.433, 8.644, 23.385], [5.684, 8.328, 21.564], [3.921, 8.41, 18.007], [5.132, 5.228, 14.684], [9.176, 5.804, 21.38], [2.123, 5.982, 19.237], [8.867, 4.153, 18.169], [9.186, 9.796, 22.956], [9.186, 8.326, 21.572], [3.668, 4.63, 19.004], [2.151, 2.009, 18.014], [9.104, 6.979, 17.68], [0.438, 8.641, 23.393], [5.64, 6.936, 17.722], [4.109, 2.928, 18.034], [0.302, 2.937, 18.065], [7.428, 1.96, 21.854], [5.686, 9.793, 22.956], [7.411, 6.703, 19.656], [7.55, 9.506, 19.475], [5.68, 0.551, 21.373], [7.424, 5.837, 23.332], [7.433, 7.211, 21.86], [3.93, 0.585, 23.329], [2.174, 3.072, 21.575], [9.182, 0.551, 21.369], [2.169, 5.8, 21.377], [2.338, 7.068, 17.619], [7.306, 5.715, 15.403], [3.922, 7.066, 19.732], [10.213, 7.384, 14.98], [0.427, 5.833, 23.337], [2.184, 9.794, 22.961], [7.395, 1.643, 19.564], [9.175, 3.078, 21.567], [6.31, 4.804, 15.341], [2.408, 5.193, 14.991], [9.759, 0.232, 15.252], [3.404, 3.438, 16.216], [4.07, 1.728, 19.709], [9.508, 5.352, 15.919], [2.541, 9.742, 17.426], [9.779, 6.933, 13.826], [8.66, 10.544, 16.074], [5.531, 1.376, 15.12], [6.331, 3.515, 15.808], [8.618, 9.523, 16.992], [6.071, 3.966, 18.433], [8.523, 10.111, 12.091], [7.475, 1.738, 13.115], [0.489, 8.56, 16.879], [6.629, 6.944, 13.579], [2.292, 4.166, 15.906]]}, "run_times": ["melt and quench of 2 cells with the learned potential PET-MAD, 64 runs (162 atoms): 2,116 to 6,489 s each on 4 vCPUs (AMD EPYC, Intel Xeon).", "r²SCAN relaxation, 128 runs (162 atoms): 113 to 1,052 s each on 16 vCPUs (AMD EPYC, Intel Xeon).", "HSE06 single point, 4 runs (162 atoms): 430 to 796 s each on 16 vCPUs (AMD EPYC, Intel Xeon)."]}